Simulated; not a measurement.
{"formula": "Ba2SrCu", "space_group": "Cmcm", "property": "relaxed structure and formation energy", "method": {"name": "r²SCAN+rVV10", "program": "dft", "known_error": "On layered crystals in our tests, it missed measured formation enthalpies by 0.08 eV per atom and volumes by 1.9% on average. Its competing phases and elements may have used any of our builds. Put on one zero, their energies agreed within 0.13 meV per atom in nine of ten, but about one magnetic run in fifty ended in another state."}, "notes": ["A learned potential took the relaxation's first steps, and DFT finished it. No distortion of lower symmetry was looked for, except any that an order of spins or orbitals brings, so the crystal may be unstable against one.", "The hull is built from a list of measured and predicted phases of these elements, in the same method. Most of those were relaxed by a learned potential and then loosely by DFT, which in a few left the potential's cell as it was.", "In our tests the cohesive energies of 22 transition metals missed by 0.4 eV per atom on average, and a compound carries its elements' errors in proportion.", "The states at the Fermi level are averaged over about 0.1 eV.", "The formation energy is relative to bcc Ba, fcc Sr (ferromagnetic in r²SCAN+rVV10, unlike the real metal; the moments lower that metal by about 8 meV per Sr atom) and fcc Cu.", "Our list of phases has no other structure of this formula, so none was compared.", "r²SCAN+rVV10 can give a metal moments that are too large, or that the real one lacks, and can choose the wrong order."], "caution": "Some of these results are doubtful; see the notes after them.", "values": {"formation_energy_eV_per_atom": 0.053, "energy_above_hull_meV_per_atom": 85, "cohesive_energy_eV_per_atom": 2.58, "band_gap_eV": 0.0, "states_at_fermi_level_per_eV_per_atom": 0.93, "unenhanced_sommerfeld_coefficient_mJ_per_K2_per_mol_of_atoms": 2.19, "density_g_per_cm3": 4.0, "volume_Å3_per_atom": 44.21, "magnetic_order": "ferromagnetic", "kind_of_order_is_decided_in_this_method": false, "net_moment_μB_per_formula_unit": 0.3, "dimensions_of_bonding": 2, "is_polar": false, "nearest_neighbours_Å": {"Sr–Cu": 3.13, "Ba–Cu": 3.33}, "neighbours": {"Ba": "3 Cu (2 at 3.33 and 1 at 4.04 Å, the nearest two 81° apart) and 3 Ba (1 at 3.96 and 2 at 4.21 Å)", "Sr": "2 Cu at 3.13 Å (88° apart)", "Cu": "2 Sr at 3.13 Å and 6 Ba (4 at 3.33 and 2 at 4.04 Å)"}, "lowest_mixture_of_other_formulas": [{"formula": "Ba13Sr2", "space_group": "P-1", "share_of_atoms": 0.577, "formation_energy_eV_per_atom": -0.021, "structure_is_from": "Alexandria"}, {"formula": "SrCu", "space_group": "P6_3/mmc", "share_of_atoms": 0.308, "formation_energy_eV_per_atom": -0.051, "structure_is_from": "the Materials Project"}, {"formula": "SrCu5", "space_group": "P6/mmm", "share_of_atoms": 0.115, "formation_energy_eV_per_atom": -0.036, "structure_is_from": "the Materials Project"}], "energy_above_that_mixture_meV_per_atom": 85}, "structure": {"cell": {"a": 4.34, "b": 14.344, "c": 11.364}, "sites": [["Ba", "8f", 0, 0.1394, 0.0755], ["Sr", "4c", 0, 0.4056, 0.25], ["Cu", "4c", 0, 0.7481, 0.25]], "relaxed_in": "r²SCAN+rVV10", "before_relaxation": {"source": "a calculated one from the Alexandria database", "space_group": "Cmcm", "cell": {"a": 4.373, "b": 14.605, "c": 11.361}, "sites": [["Ba", "8f", 0, 0.1398, 0.0731], ["Sr", "4c", 0, 0.4068, 0.25], ["Cu", "4c", 0, 0.7479, 0.25]]}}, "notes_on_the_results": {"notes": ["The strongest bonds, judged by their lengths, form layers, and the shortest contact between those is Ba–Ba at 4.35 Å.", "The magnetic order is undecided, since no order with opposed spins was tried.", "The Ba–Ba contact of 4.35 Å isn't counted as a bond, but is at most 5% longer than the bonds in Ba metal, so the crystal's bonding may well be three-dimensional after all."]}, "run_times": {"relaxation_and_ground_state": ["The learned potential PET-MAD, first guess at the structure, which DFT may not use (8 atoms): 12 s on 4 vCPUs (Intel Xeon).", "r²SCAN+rVV10 single point, 4 runs (8 atoms): from 16 s (96 k-points, light settings) to 50 s (96 k-points, spin-polarised, light settings) on 4 vCPUs (AMD EPYC), summing to 2.5 min.", "r²SCAN+rVV10 relaxation, 4 runs (8 atoms): from 15 s (108 k-points, 7 steps) to 77 s (288 k-points, spin-polarised, 5 steps) on 16 vCPUs (AMD EPYC), summing to 2.6 min.", "r²SCAN+rVV10 single point with band energies (8 atoms, 288 k-points, bands at 140 k-points, spin-polarised): 40 s on 16 vCPUs (AMD EPYC).", "Together these used 63 vCPU-minutes."]}}